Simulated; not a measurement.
{"formula": "InGeSe", "space_group": "R-3m", "property": "lattice thermal conductivity", "of": {"temperature_K": 300}, "method": {"name": "the phonons' Boltzmann equation with three-phonon, four-phonon and isotope scattering, and wave-like tunnelling between branches, on forces from r²SCAN+rVV10", "program": "The DFT code, phono3py 4.13 and FourPhonon 1.3, with our own scripts for the force constants", "known_error": "In our test of r²SCAN+rVV10 near 300 K on 14 crystals of layers or chains, and none of molecules, it was typically a factor of 1.4 from the measured value, and mostly too high."}, "notes": ["The crystal is taken as perfectly ordered, and any mixing of its elements on one kind of site, as in a solid solution, would usually lower the conductivity, and greatly if their masses differ widely.", "The conductivity is a mean over directions, for the perfect lattice as it is at 0 K, whether or not that survives to this temperature.", "The force constants were fitted to the forces in 124 randomly displaced supercells, with Born charges found by perturbation theory with r²SCAN.", "Across weak bonds the value is the least sure: in three layered crystals, other random supercells moved it by 11 to 24%, and the ratio of the best direction to the worst by up to 37%.", "The strongest bonds set the cubic forces' share, which says little of a loosely held atom.", "The carriers' medians are weighted by the heat that each mode carries, and that of the free path needn't be the product of the other two. These medians follow whichever modes still carry the heat, so more scattering can raise them.", "The carriers' speed along a direction is only its part that way, and the figures that name no direction are of the mean.", "Branches are counted from the lowest at each wavevector.", "The phonons' mesh has 2,025 wavevectors, and a listed mode's share of the heat is that of all its equivalent wavevectors together. The modes nearest Γ also stand for the longer waves that the mesh misses, so their shares, and those of the lowest frequencies, depend on the mesh.", "The grains' walls are taken to scatter every phonon. The values by axis within one grain have the bulk crystal's tunnelling.", "Wavevectors q are in the reciprocal axes of the conventional cell."], "caution": "The crystal's structure or ground state is in some doubt; see the notes after the results.", "values": {"conductivity_W_per_m_K": 11, "conductivity_by_axis_W_per_m_K": {"a": 16, "b": 16, "c": 1.9}, "isotopically_pure_conductivity_W_per_m_K": 12, "conductivity_in_100_nm_grains_W_per_m_K": 5.8, "conductivity_by_axis_within_one_100_nm_grain_W_per_m_K": {"a": 8.2, "b": 8.2, "c": 0.86}, "frequency_below_which_heat_is_carried_in_100_nm_grains_cm-1": {"50%": 58, "90%": 115}, "percent_of_heat_by_the_lowest_three_branches_in_100_nm_grains": 45, "lattice_thermal_diffusivity_mm2_per_s": 8.0, "isochoric_heat_capacity_MJ_per_m3_K": 1.44, "heat_carriers": {"median_free_path_nm": 94, "median_speed_km_per_s": 1.8, "median_lifetime_ps": 55, "percent_of_heat_capacity_that_carries_half_the_heat": 3.1}, "heat_carriers_along_the_best_direction": {"median_speed_km_per_s": 1.5, "median_lifetime_ps": 54, "percent_of_heat_capacity_that_carries_half_the_heat": 2.1}, "heat_carriers_along_the_worst_direction": {"median_speed_km_per_s": 0.83, "median_lifetime_ps": 87, "percent_of_heat_capacity_that_carries_half_the_heat": 0.23}, "frequency_below_which_heat_is_carried_cm-1": {"50%": 47, "90%": 95}, "percent_of_heat_by_frequency_cm-1": {"0 to 20": 11, "20 to 40": 27, "40 to 60": 32, "60 to 80": 13, "80 to 100": 7, "100 to 120": 4, "over 120": 5}, "percent_of_heat_by_branch": {"1": 14, "2": 25, "3": 20, "4": 10, "5": 9, "6": 4, "7 to 18": 18}, "modes_that_carry_the_most_heat": [{"branch": 3, "at": "q = (1/15, 0, 0)", "equivalent_wavevectors": 6, "frequency_cm-1": 25, "speed_km_per_s": 3.7, "lifetime_ps": 190, "percent_of_heat": 4.0}, {"branch": 3, "at": "q = (1/15, 0, 1/3)", "equivalent_wavevectors": 6, "frequency_cm-1": 26, "speed_km_per_s": 3.6, "lifetime_ps": 180, "percent_of_heat": 3.0}, {"branch": 2, "at": "q = (1/15, 0, 0)", "equivalent_wavevectors": 6, "frequency_cm-1": 14, "speed_km_per_s": 2.1, "lifetime_ps": 260, "percent_of_heat": 1.8}, {"branch": 3, "at": "q = (0, 1/15, 1/3)", "equivalent_wavevectors": 6, "frequency_cm-1": 26, "speed_km_per_s": 3.6, "lifetime_ps": 100, "percent_of_heat": 1.8}, {"branch": 2, "at": "q = (0, 1/15, 1/3)", "equivalent_wavevectors": 6, "frequency_cm-1": 15, "speed_km_per_s": 2.1, "lifetime_ps": 300, "percent_of_heat": 1.6}, {"branch": 1, "at": "q = (1/15, 0, 0)", "equivalent_wavevectors": 6, "frequency_cm-1": 11, "speed_km_per_s": 1.8, "lifetime_ps": 220, "percent_of_heat": 1.1}, {"branch": 3, "at": "q = (1/15, 0, 2/3)", "equivalent_wavevectors": 6, "frequency_cm-1": 27, "speed_km_per_s": 3.3, "lifetime_ps": 90, "percent_of_heat": 0.9}, {"branch": 2, "at": "q = (1/15, 0, 1/3)", "equivalent_wavevectors": 6, "frequency_cm-1": 16, "speed_km_per_s": 2.1, "lifetime_ps": 160, "percent_of_heat": 0.9}], "heat_capacity_weighted_anharmonic_linewidth_percent_of_frequency": 0.59, "cubic_forces_at_classical_thermal_displacements_percent_of_harmonic": 17, "four_phonon_percent_of_heat_carrying_phonons_scattering": 13, "tunnelling_percent_of_conductivity": 0}, "structure": {"cell": {"a": 4.016, "c": 35.146}, "sites": [["In", "6c", 0, 0, 0.2529], ["Ge", "6c", 0, 0, 0.1784], ["Se", "6c", 0, 0, 0.3779]], "relaxed_in": "r²SCAN+rVV10", "starting_structure": "a calculated one from the Alexandria database"}, "ground_state": {"method": "r²SCAN+rVV10", "program": "dft", "energy_above_hull_meV_per_atom": 6, "magnetic_order": "none"}, "notes_on_the_results": {"notes": ["The conductivity would be 19% higher without four-phonon scattering, and 9% lower in the relaxation-time approximation.", "Our own correction for the longest sound waves, which phono3py's mesh samples poorly, gives 8% of the conductivity.", "By the fitted force constants, the lowest optical mode at Γ is 37 cm⁻¹, moving the atoms mostly perpendicular to c, with 61% of its kinetic energy on In and 38% on Se; and the lowest mode of the waves that double the cell, at q = (0, 0, 3/2), is 15 cm⁻¹, moving the atoms mostly perpendicular to c, with 41% of its kinetic energy on In, 32% on Ge and 27% on Se. Under 40 cm⁻¹ the fit can be off by tens of cm⁻¹, and can hide a weak instability.", "A separate calculation of its harmonic spectrum, by frozen waves, found no imaginary mode at its own wavevectors.", "The remaining notes are on the crystal's structure and ground state.", "In r²SCAN+rVV10, a gap as narrow as this crystal's is often half the real one, or less."]}, "run_times": {"this_property": ["Drawing of randomly displaced supercells: 1 s on 4 vCPUs (AMD EPYC).", "r²SCAN+rVV10 single point, 128 runs: from 10 s (18 atoms, 32 k-points) to 41 s (30 atoms, 54 k-points) on 16 vCPUs (AMD EPYC), summing to 39 min.", "r²SCAN DFPT permittivity and Born charges with their ground state (6 atoms, 338 k-points, further k-points of its own for the field's response): 2.2 min on 4 vCPUs (AMD EPYC 9R45).", "phono3py and FourPhonon, phonon Boltzmann transport with three-phonon scattering and randomly sampled four-phonon processes, after a fit of force constants to given forces (6 atoms, 2,025 three-phonon q-points): 2.7 min on 16 vCPUs (AMD EPYC).", "Together these used 11 vCPU-hours."]}}